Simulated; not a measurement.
{"formula": "C22H46N6S2", "space_group": "P-1", "property": "orbital make-up of the electronic states", "method": {"name": "r²SCAN+rVV10, with Löwdin's projections of the states", "program": "our DFT code", "known_error": "In our tests on 61 crystals, our DFT code and VASP agreed within 0.05 eV on a centre and 1 point on a share nine times in ten, but another choice of orbitals often changes a share by 10 to 60% of itself, and typically moves a centre by 0.1 eV, or by 0.3 for an early metal's d and 0.7 for a metal's p."}, "notes": ["Our DFT code projects the states on free atoms' orbitals, made orthogonal by Löwdin's method, and our own script averages over energy, so counts and shares are approximate.", "A shell's centre is the mean energy of the middle 80% of its filled states, over all its element's atoms, and its marks are the means around their 10% and 90% points. Its count includes its share of the bonds, so a formally empty shell has one too.", "Energies are from the valence-band top, and states are counted down to −12 eV. A shell may have gaps between its marks, so its centre is a mean and needn't be a level. Weight in a distant band can pull a mark far out, and the centre too.", "The shares of the highest filled and the lowest empty state are means over any states that are degenerate with them. Those within 0.3 eV can differ, since a flatter band nearby can outweigh that state.", "The rest of the states lies in shells that aren't named, such as most elements' outer s, or in no orbital, as between the atoms.", "The remaining notes are on the crystal's structure and ground state.", "In a crystal of molecules, the gap in r²SCAN+rVV10 was typically 35 to 45% narrower than by G₀W₀ in our tests."], "caution": "Some of these results are doubtful; see the notes after them.", "structure": {"cell": {"a": 7.346, "b": 9.462, "c": 9.157, "alpha": 84.48, "beta": 76.93, "gamma": 80.67}, "sites": [["C", "2i", 0.0054, 0.2966, 0.1208], ["C", "2i", 0.1185, 0.8022, 0.9177], ["C", "2i", 0.1731, 0.3633, 0.576], ["C", "2i", 0.1876, 0.3023, 0.0036], ["C", "2i", 0.1773, 0.2047, 0.6277], ["C", "2i", 0.2002, 0.1098, 0.4982], ["C", "2i", 0.3034, 0.7998, 0.8032], ["C", "2i", 0.3127, 0.398, 0.045], ["C", "2i", 0.3432, 0.5465, 0.4343], ["C", "2i", 0.4257, 0.0656, 0.2575], ["C", "2i", 0.4651, 0.4081, 0.6307], ["H", "2i", 0.0401, 0.2591, 0.2299], ["H", "2i", 0.073, 0.5947, 0.8659], ["H", "2i", 0.0425, 0.9117, 0.9216], ["H", "2i", 0.0439, 0.1896, 0.7049], ["H", "2i", 0.0765, 0.1347, 0.4468], ["H", "2i", 0.0917, 0.387, 0.4878], ["H", "2i", 0.0988, 0.4316, 0.6689], ["H", "2i", 0.1532, 0.3405, 0.8949], ["H", "2i", 0.1474, 0.7707, 0.0296], ["H", "2i", 0.2076, -0.0034, 0.5373], ["H", "2i", 0.2467, 0.5105, 0.046], ["H", "2i", 0.2645, 0.1934, -0.0103], ["H", "2i", 0.2577, 0.6274, 0.5113], ["H", "2i", 0.2696, 0.5438, 0.3434], ["H", "2i", 0.2743, 0.8276, 0.6907], ["H", "2i", 0.2887, 0.1692, 0.6902], ["H", "2i", 0.3383, 0.3659, 0.1574], ["H", "2i", 0.3818, 0.6905, 0.8007], ["H", "2i", 0.3874, 0.934, 0.9422], ["H", "2i", 0.3839, 0.484, 0.7145], ["H", "2i", 0.4273, 0.2198, 0.4006], ["H", "2i", 0.4497, 0.3918, 0.9668], ["H", "2i", 0.4853, 0.3021, 0.6883], ["N", "2i", 0.3608, 0.4044, 0.5128], ["N", "2i", 0.3701, 0.1316, 0.3868], ["N", "2i", 0.4155, 0.9009, 0.8355], ["S", "2i", 0.3043, 0.943, 0.2133]], "relaxed_in": "r²SCAN+rVV10", "starting_structure": "a measured one from the Crystallography Open Database"}, "values": {"filled_shells": {"C 2p": {"electrons_per_atom": 2.9, "centre_eV": -5.22, "lower_mark_eV": -8.8, "upper_mark_eV": -3.0}, "H 1s": {"electrons_per_atom": 0.7, "centre_eV": -5.43, "lower_mark_eV": -10.1, "upper_mark_eV": -2.5}, "N 2p": {"electrons_per_atom": 3.6, "centre_eV": -5.09, "lower_mark_eV": -10.0, "upper_mark_eV": -0.6}, "S 3p": {"electrons_per_atom": 4.5, "centre_eV": -1.01, "lower_mark_eV": -4.5, "upper_mark_eV": 0.0}}, "shares_within_0.3_eV_of_the_valence_band_top_percent": {"S 3p": 80, "N 2p": 11, "C 2p": 3, "H 1s": 3, "the rest": 3}, "shares_within_0.3_eV_of_the_conduction_band_bottom_percent": {"C 2p": 44, "N 2p": 24, "S 3p": 11, "H 1s": 8, "the rest": 13}, "shares_of_the_highest_filled_state_percent": {"S 3p": 83, "N 2p": 10, "C 2p": 2, "H 1s": 2, "the rest": 2}, "shares_of_the_lowest_empty_state_percent": {"C 2p": 43, "N 2p": 24, "S 3p": 10, "H 1s": 8, "the rest": 15}}, "ground_state": {"method": "r²SCAN+rVV10", "program": "our DFT code", "energy_above_hull_meV_per_atom": 94, "magnetic_order": "none"}, "notes_on_the_results": {"notes": ["What a shell has below the lowest energy that is counted, as in the 2s bands of N, O and F, is left out, so its count can be short. That limit may run through a band here, so the marks and centres of H 1s and N 2p may depend on it.", "The remaining notes are on the crystal's structure and ground state.", "Its volume ends 6% smaller than in the measured structure from which it began. The calculation leaves out thermal and zero-point expansion."]}, "run_times": {"this_property": ["Our DFT code, r²SCAN+rVV10 single point with density of states (76 atoms, 36 k-points, 336-point k-mesh for the density of states): 2.5 min on 16 vCPUs (AMD EPYC)."]}}